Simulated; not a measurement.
{"material": "amorphous SiO₂/largely crystalline HfO₂ with an oxide layer of 75% Ac and 25% Y", "family": "dipole layers between amorphous silica and largely crystalline hafnia", "design": {"dopant": "Y", "codopant": "Ac", "share": 75}, "added_cations_1e14_per_cm2": {"Ac": 5.44, "Y": 1.81}, "method": "Learned potentials made this structure. NEP89 quenched the two films, and PET-MAD relaxed them, and then, with every mass set to 25 u, melted the middle of the stack at 5000 K, held it at 3200 K for 4.5 ps, cooled it to 1400 K in 9 ps and then to 100 K, and relaxed it. r²SCAN at 500 eV (PAW, Γ point, dipole correction) then relaxed it for up to 12 steps, towards 0.12 eV/Å. Atoms tagged 0 stayed where the potentials put them, and those tagged 2 moved as one body. The undoped stacks' and crystalline oxides' values were calculated beforehand in the DFT code, with the same PAW files. A threshold shift is the vacuum step of a blank, which is the same stack with a layer of HfO₂, less this stack's.", "check_against_measurements": "This method missed its check: for six elements, differences between mean shifts were 0.32 V off, where 0.25 was allowed and predicting no change gives 0.44. That supports a large change's direction, and not its size. The other quantities are unchecked. No measured shift was compared for Ac. Measured with Y alone, in other stacks: −0.14 V for 0.1 nm of its oxide, and −0.22 V for 0.7 nm (Zheng et al., IEEE Transactions on Electron Devices, 2022).", "limits": "There is no silicon channel, gate metal or fixed charge, and the layer was put at the interface by hand. The potentials have no explicit long-range electrostatics. PET-MAD's energies favour large dipoles more than r²SCAN's do, so it probably exaggerates differences between layers. The slab's free faces can set its gap. The melt's height is fixed by an assumed volume for each oxide, which the added thickness mostly repeats.", "note": "This is one small glass. Its step scatters from glass to glass by 0.6 to 1.2 V, depending on the layer, so only the mean of many is a prediction. A state's shares are as the DFT code divides it among the atoms, and another division would give other shares.", "zero_of_the_shifts": "The blank only adds HfO₂ to HfO₂, which should shift nothing, yet its vacuum step lies 0.26 ± 0.05 V from that of the stack with no layer, for an unknown cause. So the zero of these shifts is unsure by about that much, and those from the blank were mostly more negative than the measured ones.", "threshold_shift_of_all_cells_V": {"mean": -0.555, "standard_error": 0.07, "cells": 128, "mean_from_the_stack_with_no_layer": -0.291}, "r2SCAN": {"vacuum_step_hafnia_less_silica_eV": -2.479, "slab_gap_eV": 0.875, "highest_filled_state_shares": {"Si": 0.06, "O": 0.94, "Hf": 0.0, "Ac": 0.0, "Y": 0.0}, "lowest_empty_state_shares": {"Si": 0.0, "O": 0.39, "Hf": 0.61, "Ac": 0.0, "Y": 0.0}, "threshold_shift_V": 1.106, "largest_force_left_eV_per_angstrom": 0.618, "dopants": {"Ac": {"effective_coordination_number": 5.79, "oxygen_bond_angstrom": 2.568, "share_of_its_oxygens_on_Si": 0.5, "share_of_its_oxygens_on_Hf": 0.54}, "Y": {"effective_coordination_number": 5.88, "oxygen_bond_angstrom": 2.281, "share_of_its_oxygens_on_Si": 0.25, "share_of_its_oxygens_on_Hf": 0.58}}, "Si_O_Si_bridges": 42, "oxygens_on_one_Si": 12, "O_O_bonds": 0}, "structure_from_the_learned_potentials": {"cell_angstrom": [10.5, 10.5, 30.0], "elements": "Si Si Si O Si O Si O O O O Si Si Si Si O O Si O Si Si O O Si O Si O O Si O O Si O Si O Si Si O Si Si Si O O O O O O O O Si O O O O Si O O O O O O O O O O O O O O O O O O Hf Hf O O O O O O O O O Hf O O O O O O O O Hf O O O Hf O Hf O O Hf O Hf Hf Hf O O O Hf O O Hf Hf O O Hf O O Hf Hf O O O Hf Hf O O Hf Hf O Hf O O O O Hf Hf O O Hf O O O O O O Ac Ac Y Ac O Ac O O O O Y O O Ac O Ac", "tags": "10111100011101110101110110100110100001000111000001010100100100000101011121111211211122212221211122121122112222222211222211212111121121211212122111111111111111111111", "positions_angstrom": [[2.98, 6.306, 11.655], [4.583, 10.281, 6.344], [6.214, 8.22, 10.934], [10.145, 8.686, 10.432], [10.488, 0.499, 13.347], [8.531, 3.848, 10.263], [7.96, 3.932, 8.73], [3.571, 0.845, 5.586], [2.392, 4.998, 7.848], [3.274, 7.726, 12.411], [5.853, 7.13, 9.814], [0.359, 8.618, 15.435], [2.43, 1.911, 6.103], [2.525, 1.043, 11.613], [5.945, 5.787, 12.66], [2.843, 0.732, 10.094], [4.439, 0.126, 7.947], [3.913, 3.584, 12.913], [9.932, 1.533, 7.602], [8.373, 5.11, 11.269], [9.029, 9.792, 10.834], [5.061, 9.316, 11.298], [4.771, 2.489, 9.125], [4.125, 9.121, 12.62], [6.241, 5.683, 14.23], [3.667, 1.329, 8.749], [3.079, 6.38, 10.054], [2.744, 3.464, 5.675], [8.448, 7.494, 6.901], [5.07, 9.13, 16.679], [3.197, 10.476, 12.661], [3.612, 7.319, 6.631], [4.866, 9.11, 14.065], [7.721, 10.218, 6.163], [0.664, 5.128, 5.982], [2.115, 6.365, 8.68], [6.062, 6.389, 8.37], [9.209, 5.011, 12.605], [2.249, 4.91, 6.223], [8.604, 1.15, 8.456], [9.87, 1.815, 5.999], [4.306, 5.262, 12.246], [7.561, 9.079, 10.773], [8.722, 6.457, 10.411], [9.361, 3.34, 5.661], [0.924, 1.578, 5.534], [7.606, 2.42, 8.271], [9.434, 7.773, 8.179], [8.337, 8.736, 5.86], [9.872, 7.299, 9.627], [4.711, 6.505, 7.509], [2.96, 2.616, 11.998], [7.852, 10.403, 7.775], [9.302, 10.14, 12.393], [9.651, 4.77, 6.405], [9.295, 4.494, 7.977], [0.686, 6.401, 9.44], [6.132, 10.405, 5.817], [3.072, 6.178, 5.575], [10.407, 7.158, 14.905], [4.128, 8.732, 6.045], [7.008, 7.414, 7.595], [8.808, 6.131, 6.07], [6.715, 4.896, 8.359], [2.352, 7.602, 7.641], [9.362, 1.665, 13.738], [8.712, 0.802, 5.419], [1.757, 5.595, 12.368], [2.51, 1.845, 7.73], [9.011, 0.652, 9.956], [6.166, 7.357, 12.332], [3.055, 3.968, 14.243], [8.658, 1.694, 24.507], [3.246, 6.786, 20.412], [0.07, 8.7, 18.984], [6.878, 4.233, 16.899], [1.389, 7.29, 19.698], [8.628, 3.445, 22.553], [10.169, 3.854, 15.284], [0.913, 0.973, 11.979], [0.973, 8.68, 24.581], [9.438, 6.826, 18.772], [7.51, 8.206, 15.029], [0.976, 1.482, 17.168], [4.782, 5.182, 23.037], [8.662, 8.687, 24.517], [8.625, 10.434, 22.561], [10.46, 8.742, 17.002], [5.902, 3.436, 22.741], [3.412, 1.687, 24.519], [8.631, 6.944, 22.552], [9.563, 0.063, 18.893], [0.658, 6.939, 22.752], [3.698, 3.419, 20.354], [7.526, 4.895, 19.875], [9.86, 5.242, 20.93], [3.414, 8.678, 24.507], [7.372, 6.936, 24.134], [10.157, 3.425, 18.973], [10.038, 5.191, 23.038], [0.805, 5.562, 17.196], [4.712, 3.464, 18.665], [7.366, 3.44, 24.133], [3.379, 6.916, 22.559], [8.292, 6.762, 20.462], [3.343, 0.12, 20.363], [10.038, 8.686, 23.05], [3.372, 10.439, 22.562], [3.373, 3.427, 22.554], [3.412, 5.174, 24.513], [10.039, 1.688, 23.046], [0.971, 1.688, 24.576], [0.969, 5.188, 24.571], [7.37, 10.438, 24.141], [8.315, 0.116, 20.448], [9.373, 8.674, 20.738], [0.65, 3.438, 22.755], [2.123, 10.434, 24.151], [6.223, 8.684, 24.565], [0.651, 10.435, 22.767], [8.746, 3.442, 20.477], [5.695, 7.582, 15.57], [6.217, 5.187, 24.563], [8.254, 1.232, 16.21], [8.659, 5.195, 24.504], [10.075, 1.953, 15.754], [5.446, 8.644, 18.673], [6.567, 7.381, 19.912], [6.596, 7.136, 17.324], [2.122, 6.93, 24.144], [0.547, 5.389, 19.102], [1.128, 1.279, 14.444], [4.781, 1.688, 23.043], [4.198, 8.721, 20.722], [6.219, 1.693, 24.566], [9.89, 1.63, 20.936], [7.487, 1.954, 20.078], [4.79, 8.682, 23.041], [0.564, 1.483, 19.122], [5.897, 10.437, 22.757], [1.513, 10.07, 19.547], [2.122, 3.434, 24.142], [5.904, 6.932, 22.742], [4.622, 5.239, 20.88], [4.385, 5.988, 16.003], [4.149, 7.001, 18.695], [4.246, 10.482, 18.617], [4.984, 1.752, 15.937], [3.186, 0.244, 15.975], [0.463, 3.614, 12.918], [5.805, 5.428, 18.572], [7.433, 10.4, 14.351], [1.984, 8.659, 15.336], [6.32, 1.66, 17.924], [10.158, 9.845, 14.602], [6.877, 9.971, 19.251], [6.793, 4.992, 11.594], [2.265, 4.89, 19.982], [5.285, 3.933, 15.427], [4.62, 1.645, 20.942], [5.349, 3.1, 13.332], [8.765, 5.949, 16.209], [2.267, 1.981, 20.004], [2.142, 6.066, 15.309]]}, "structure_after_r2SCAN": {"cell_angstrom": [10.5, 10.5, 30.0], "elements": "Si Si Si O Si O Si O O O O Si Si Si Si O O Si O Si Si O O Si O Si O O Si O O Si O Si O Si Si O Si Si Si O O O O O O O O Si O O O O Si O O O O O O O O O O O O O O O O O O Hf Hf O O O O O O O O O Hf O O O O O O O O Hf O O O Hf O Hf O O Hf O Hf Hf Hf O O O Hf O O Hf Hf O O Hf O O Hf Hf O O O Hf Hf O O Hf Hf O Hf O O O O Hf Hf O O Hf O O O O O O Ac Ac Y Ac O Ac O O O O Y O O Ac O Ac", "tags": "10111100011101110101110110100110100001000111000001010100100100000101011121111211211122212221211122121122112222222211222211212111121121211212122111111111111111111111", "positions_angstrom": [[2.89, 6.378, 11.61], [4.583, 10.281, 6.344], [6.129, 8.264, 10.897], [10.101, 8.688, 10.449], [10.396, 0.593, 13.297], [8.567, 3.88, 10.279], [7.96, 3.932, 8.73], [3.571, 0.845, 5.586], [2.392, 4.998, 7.848], [3.193, 7.781, 12.382], [5.82, 7.169, 9.776], [0.328, 8.826, 15.433], [2.43, 1.911, 6.103], [2.42, 1.053, 11.508], [5.809, 5.777, 12.501], [2.751, 0.678, 10.016], [4.439, 0.126, 7.947], [3.784, 3.593, 12.795], [9.932, 1.533, 7.602], [8.264, 5.164, 11.242], [8.978, 9.79, 10.838], [4.969, 9.358, 11.22], [4.771, 2.489, 9.125], [4.024, 9.193, 12.538], [6.159, 5.633, 14.051], [3.667, 1.329, 8.749], [3.082, 6.438, 10.021], [2.744, 3.464, 5.675], [8.448, 7.494, 6.901], [5.152, 9.518, 16.524], [3.089, 10.529, 12.588], [3.612, 7.319, 6.631], [4.788, 9.249, 13.964], [7.721, 10.218, 6.163], [0.664, 5.128, 5.982], [2.115, 6.365, 8.68], [6.062, 6.389, 8.37], [8.961, 5.198, 12.69], [2.249, 4.91, 6.223], [8.604, 1.15, 8.456], [9.87, 1.815, 5.999], [4.176, 5.29, 12.154], [7.504, 9.089, 10.803], [8.69, 6.476, 10.379], [9.361, 3.34, 5.661], [0.924, 1.578, 5.534], [7.606, 2.42, 8.271], [9.434, 7.773, 8.179], [8.337, 8.736, 5.86], [9.866, 7.306, 9.628], [4.711, 6.505, 7.509], [2.817, 2.65, 11.866], [7.852, 10.403, 7.775], [9.243, 10.164, 12.39], [9.651, 4.77, 6.405], [9.295, 4.494, 7.977], [0.677, 6.403, 9.429], [6.132, 10.405, 5.817], [3.072, 6.178, 5.575], [10.24, 7.384, 15.046], [4.128, 8.732, 6.045], [7.008, 7.414, 7.595], [8.808, 6.131, 6.07], [6.715, 4.896, 8.359], [2.352, 7.602, 7.641], [9.262, 1.784, 13.613], [8.712, 0.802, 5.419], [1.625, 5.694, 12.264], [2.51, 1.845, 7.73], [8.984, 0.648, 9.958], [6.02, 7.364, 12.266], [2.902, 4.004, 14.091], [8.533, 1.98, 24.436], [3.192, 7.062, 20.337], [0.043, 8.986, 18.962], [6.689, 4.449, 16.741], [1.364, 7.581, 19.637], [8.502, 3.731, 22.482], [10.186, 4.013, 15.082], [0.812, 0.998, 11.895], [0.848, 8.966, 24.51], [9.438, 7.148, 18.727], [7.321, 8.227, 14.799], [0.878, 1.733, 17.1], [4.657, 5.469, 22.966], [8.536, 8.973, 24.446], [8.5, 10.72, 22.49], [10.731, 9.14, 17.011], [5.777, 3.722, 22.67], [3.287, 1.973, 24.448], [8.506, 7.231, 22.48], [9.492, 0.337, 18.826], [0.532, 7.225, 22.68], [3.602, 3.711, 20.25], [7.47, 5.177, 19.772], [9.767, 5.518, 20.888], [3.288, 8.964, 24.436], [7.246, 7.222, 24.062], [10.099, 3.706, 18.926], [9.913, 5.477, 22.967], [0.985, 5.688, 17.176], [4.605, 3.781, 18.577], [7.241, 3.726, 24.062], [3.254, 7.202, 22.488], [8.257, 7.041, 20.364], [3.278, 0.386, 20.273], [9.913, 8.972, 22.979], [3.247, 10.726, 22.491], [3.248, 3.713, 22.482], [3.286, 5.46, 24.442], [9.913, 1.974, 22.974], [0.846, 1.975, 24.504], [0.843, 5.474, 24.5], [7.244, 10.724, 24.07], [8.238, 0.4, 20.357], [9.301, 8.969, 20.719], [0.525, 3.724, 22.684], [1.998, 10.72, 24.079], [6.097, 8.97, 24.494], [0.526, 10.722, 22.696], [8.673, 3.732, 20.39], [5.5, 7.84, 15.472], [6.092, 5.473, 24.491], [8.188, 1.471, 16.137], [8.533, 5.481, 24.433], [10.025, 2.133, 15.637], [5.436, 8.888, 18.524], [6.538, 7.659, 19.8], [6.401, 7.431, 17.225], [1.996, 7.216, 24.073], [0.505, 5.68, 18.989], [1.039, 1.412, 14.331], [4.656, 1.974, 22.972], [4.118, 8.995, 20.727], [6.094, 1.979, 24.495], [9.816, 1.918, 20.879], [7.43, 2.239, 19.98], [4.664, 8.968, 22.969], [0.492, 1.775, 19.047], [5.772, 10.723, 22.685], [1.424, 10.379, 19.579], [1.997, 3.72, 24.071], [5.778, 7.218, 22.671], [4.551, 5.513, 20.829], [4.257, 6.232, 15.777], [4.096, 7.294, 18.63], [4.137, 10.672, 18.529], [4.784, 1.996, 15.909], [3.038, 0.42, 15.908], [0.32, 3.66, 12.664], [5.777, 5.69, 18.453], [7.362, 10.543, 14.3], [1.914, 8.805, 15.075], [6.206, 1.903, 17.826], [10.027, 10.029, 14.633], [6.796, 10.258, 19.192], [6.662, 5.024, 11.403], [2.167, 5.181, 19.998], [5.047, 4.097, 15.34], [4.525, 1.933, 20.876], [5.219, 3.154, 13.241], [8.427, 5.917, 15.409], [2.208, 2.262, 19.89], [1.935, 6.159, 15.117]]}, "run_times": ["melt and quench of 2 cells with the learned potential PET-MAD, 64 runs (164 atoms): 2,298 to 8,428 s each on 4 vCPUs (AMD EPYC, Intel Xeon).", "r²SCAN relaxation, 128 runs (164 atoms): 363 to 3,059 s each on 16 vCPUs (AMD EPYC, Intel Xeon).", "HSE06 single point, 4 runs (164 atoms): 1,008 to 1,417 s each on 16 vCPUs (AMD EPYC, Intel Xeon)."]}